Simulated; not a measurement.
{"formula": "ScIrZn2", "space_group": "I4/mmm", "property": "Bader charges", "method": {"name": "r²SCAN, with Bader's analysis of the density", "program": "our DFT code", "known_error": "In our tests on over 100 crystals, our DFT code's and VASP's mean charges of an element differed by 0.01 e in the median, and by about 0.3 e at most, in perchlorates, where our DFT code's match a calculation with all the electrons."}, "notes": ["A Bader charge is not an oxidation state: in a salt it's usually smaller, and in an alloy it also counts how the atoms share the space.", "Our own script averages the atoms' charges, and gives any maximum of the density on a bond between two like atoms of a non-metal or metalloid to those atoms.", "Electrons between the atoms, as in an electride, count as an atom's unless the density has a maximum there.", "The values leave out spin–orbit coupling."], "structure": {"cell": {"a": 3.921, "c": 7.877}, "sites": [["Sc", "2a", 0, 0, 0], ["Ir", "2b", 0, 0, 0.5], ["Zn", "4d", 0, 0.5, 0.25]], "relaxed_in": "r²SCAN", "starting_structure": "a calculated one from the Alexandria database"}, "values": {"mean_charges_e": {"Sc": 1.59, "Ir": -1.52, "Zn": -0.04}, "mean_basin_volumes_Å3": {"Sc": 9.8, "Ir": 22.9, "Zn": 13.9}}, "ground_state": {"method": "r²SCAN", "program": "our DFT code", "energy_above_hull_meV_per_atom": 74, "magnetic_order": "none"}, "run_times": {"this_property": ["Our DFT code, r²SCAN single point with Bader charges (4 atoms, 3,456 k-points): 20 s on 4 vCPUs (AMD EPYC)."]}}